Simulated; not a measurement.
{"formula": "Ge", "space_group": "Fd-3m", "property": "the gap, split-off energies, and Rashba and valley splittings of an insulator", "method": {"name": "a study of the band edges with spin–orbit coupling, starting from the crystal as relaxed in r²SCAN", "program": "dft", "settings": {"functional": "r2SCAN"}, "run_in": "r²SCAN with spin–orbit coupling", "as_run": ["The DFT code calculated the crystal again in r²SCAN with spin–orbit coupling, self-consistently and with no atom moved."], "in_general": "The DFT code finds the band edges self-consistently with spin–orbit coupling, on the ground state's structure. A Rashba or other linear coefficient is half the slope at which the spins' branches part, from where time reversal joins them. In r²SCAN, split-off energies lie typically 5% under the measurements in Carrier and Wei (arXiv:cond-mat/0403409). One giant Rashba splitting matches Sakano's photoemission (arXiv:1205.3005). The gaps are too narrow. The DFT code gives the levels and spins. Our own scripts take their differences and slopes, and take the crystal field out of a split-off energy by Hopfield's model."}, "notes": ["The DFT code calculated the crystal again in r²SCAN with spin–orbit coupling, self-consistently and with no atom moved.", "The crystal has an inversion, which with time reversal keeps every level twofold, so no band's spins are split."], "structure": {"origin_choice": 2, "cell": {"a": 5.673}, "sites": [["Ge", "8a", 0.125, 0.125, 0.125]], "relaxed_in": "r²SCAN", "starting_structure": "a measured one from the Crystallography Open Database"}, "values": {"band_gap_with_spin–orbit_coupling_in_r²SCAN_in_eV": 0.28, "split-off_energy_of_the_valence_edge_in_r²SCAN_in_eV": 0.287, "spin_splitting_at_the_valence_edge_in_r²SCAN_in_meV": 0, "linear_coefficient_of_the_valence_edge's_spin_splitting_in_r²SCAN_in_eV_Å": 0, "share_of_Rashba's_pattern_in_the_valence_edge's_spins_in_r²SCAN_in_%": 0, "share_of_the_valence_edge's_spins_on_one_axis_in_r²SCAN_in_%": null, "overall_share_of_the_valence_edge's_spins_on_one_axis_in_r²SCAN_in_%": null, "split-off_energy_of_the_conduction_edge_in_r²SCAN_in_eV": null, "spin_splitting_at_the_conduction_edge_in_r²SCAN_in_meV": 0, "linear_coefficient_of_the_conduction_edge's_spin_splitting_in_r²SCAN_in_eV_Å": 0, "share_of_Rashba's_pattern_in_the_conduction_edge's_spins_in_r²SCAN_in_%": 0, "share_of_the_conduction_edge's_spins_on_one_axis_in_r²SCAN_in_%": null, "overall_share_of_the_conduction_edge's_spins_on_one_axis_in_r²SCAN_in_%": null, "valley_splitting_of_the_valence_edge_in_r²SCAN_in_meV": 0}, "notes_on_the_results": {"notes": ["Band gap with the coupling: 0.28 eV, direct, at Γ, against 0.37 eV without it.", "Without the coupling, the valence edge at Γ is a threefold level. With it, the edge there is fourfold, counting spins, and a twofold level lies 287 meV lower, which is the split-off energy.", "Without the coupling, the conduction edge isn't a threefold level that lies clear of the other bands, so it gets no split-off energy."]}, "run_times": {"this_calculation": ["r²SCAN+SOC single point with band energies (2 atoms, 7×7×7 k-mesh, with a search for the band edges over many further k-points): 6 s on 4 vCPUs (Intel Xeon)."]}}